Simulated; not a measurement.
{"formula": "CaHf3TiSe8", "space_group": "R-3m", "property": "Bader charges", "method": {"name": "r²SCAN+rVV10, with Bader's analysis of the density", "program": "our DFT code", "known_error": "In our tests on over 100 crystals, our DFT code's and VASP's mean charges of an element differed by 0.01 e in the median, and by about 0.3 e at most, in perchlorates, where our DFT code's match a calculation with all the electrons."}, "notes": ["Sites are numbered by element in the order of the structure's list, and are given only where an element's atoms differ by 0.05 e or more.", "A range is over the atoms of one site, which the magnetic order or its distortion makes unlike.", "A Bader charge is not an oxidation state: in a salt it's usually smaller, and in an alloy it also counts how the atoms share the space.", "Our own script averages the atoms' charges, and gives any maximum of the density on a bond between two like atoms of a non-metal or metalloid to those atoms.", "Electrons between the atoms, as in an electride, count as an atom's unless the density has a maximum there.", "The values leave out spin–orbit coupling.", "The remaining notes are on the crystal's structure and ground state.", "Without a U, r²SCAN+rVV10 can turn an insulating sulfide or selenide with moments into a metal, as r²SCAN did GaV₄S₈ in our tests, though most such metals had no gap in HSE06 either.", "r²SCAN+rVV10 can give a metal moments that are too large, or that the real one lacks, and can choose the wrong order."], "caution": "The crystal's structure or ground state is in some doubt; see the notes after the results.", "values": {"mean_charges_e": {"Ca": 1.49, "Hf": 2.05, "Ti": 1.54, "Se": -1.15}, "charges_of_unlike_sites_e": {"Ti": {"from": 1.51, "to": 1.57}, "Se1": -1.07, "Se2": -1.17}, "mean_basin_volumes_Å3": {"Ca": 13.5, "Hf": 13.2, "Ti": 10.8, "Se": 33.0}}, "structure": {"cell": {"a": 7.485, "c": 20.316}, "sites": [["Ca", "3a", 0, 0, 0], ["Hf", "9d", 0.5, 0, 0.5], ["Ti", "3b", 0, 0, 0.5], ["Se", "6c", 0, 0, 0.2439], ["Se", "18h", 0.1628, 0.8372, 0.5767]], "relaxed_in": "r²SCAN+rVV10", "starting_structure": "a calculated one, made by putting other elements into a structure from the Materials Project or the Crystallography Open Database and relaxing it with the learned potential PET-OMat"}, "ground_state": {"method": "r²SCAN+rVV10", "program": "our DFT code", "energy_above_hull_meV_per_atom": 16, "magnetic_order": "ferrimagnetic", "kind_of_order_is_decided_in_this_method": false}, "notes_on_the_results": {"notes": ["The remaining notes are on the crystal's structure and ground state.", "A non-collinear magnetic order, of which none was calculated, is likely to be lower.", "In its magnetic order, a distortion shifts atoms by up to 0.03 Å, which is averaged out in the structure that is given."]}, "run_times": {"this_property": ["Our DFT code, r²SCAN+rVV10 single point with Bader charges (26 atoms, 200 k-points, spin-polarised): 8.6 min on 16 vCPUs (AMD EPYC)."]}}